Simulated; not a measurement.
{"formula": "C10H8AgN3O2", "space_group": "P2/c", "property": "spin–orbit splittings at the band edges", "method": {"name": "r²SCAN with spin–orbit coupling", "program": "dft", "known_error": "In our tests on 11 semiconductors with no atom heavier than tellurium, r²SCAN's split-off energies were typically 5% under the measured ones (in Carrier and Wei, arXiv:cond-mat/0403409), while its gaps are usually too narrow, and its spin splittings have had only one test against measurement (Sakano et al., arXiv:1205.3005)."}, "notes": ["The bands, and so the gap, were made self-consistent with spin–orbit coupling, with no atom moved.", "The crystal has an inversion, which with time reversal keeps every level twofold, so no band's spins are split.", "Coordinates of k are in the reciprocal axes of the conventional cell.", "The remaining notes are on the crystal's structure and ground state.", "r²SCAN+rVV10 puts Cu's and Ag's filled d levels too high, so such a compound's gap is typically 0.6 to 1.1 eV too narrow, and can close."], "structure": {"cell": {"a": 7.337, "b": 5.896, "c": 11.47, "beta": 108.52}, "sites": [["Ag", "2e", 0, -0.0019, 0.25], ["C", "4g", 0.203, 0.1611, 0.5165], ["C", "4g", 0.3008, 0.2002, 0.9903], ["C", "4g", 0.3212, 0.1676, 0.6376], ["C", "4g", 0.4229, 0.2086, 0.1102], ["C", "4g", 0.4354, 0.0208, 0.1862], ["O", "4g", 0.1419, 0.4092, 0.2448], ["N", "2e", 0, 0.5224, 0.25], ["N", "4g", 0.1922, 0.0187, 0.9434], ["H", "4g", 0.1111, 0.3036, 0.4759], ["H", "4g", 0.2882, 0.3424, 0.9281], ["H", "4g", 0.3186, 0.3163, 0.6929], ["H", "4g", 0.5122, 0.3562, 0.1435]], "relaxed_in": "r²SCAN+rVV10", "starting_structure": "a measured one from the Crystallography Open Database"}, "values": {"r²SCAN_gap_without_the_coupling_eV": 1.05, "r²SCAN_gap_with_the_coupling_eV": 1.04, "valence_top_at": "zone-boundary point k = (0.5, 0, 0)", "conduction_bottom_at": "zone-boundary point k = (0.5, 0.5, 0)", "valence_spin_splitting_meV": 0, "valence_spin_splitting_coefficient_α_eV_Å": 0, "conduction_spin_splitting_meV": 0, "conduction_spin_splitting_coefficient_α_eV_Å": 0}, "ground_state": {"method": "r²SCAN+rVV10", "program": "dft", "energy_above_hull_meV_per_atom": 364, "magnetic_order": "none"}, "notes_on_the_results": {"notes": ["Without the coupling, neither edge is a threefold level that lies clear of the other bands, so no split-off energy is given.", "The remaining notes are on the crystal's structure and ground state.", "Its volume ends 5% smaller than in the measured structure from which it began. The calculation leaves out thermal and zero-point expansion."]}, "run_times": {"this_property": ["r²SCAN single point, 2 runs (48 atoms): 7 s (24 k-points) and 15 s (96 k-points) on 16 vCPUs (AMD EPYC).", "r²SCAN single point with band energies, 2 runs (48 atoms, 24 k-points): 13 s (bands at 41 k-points) and 14 s (bands at 63 k-points) on 16 vCPUs (AMD EPYC).", "r²SCAN+SOC single point with band energies (48 atoms, 24 k-points, with a search for the band edges over many further k-points): 23 s on 16 vCPUs (AMD EPYC).", "Together these used 19 vCPU-minutes."]}}